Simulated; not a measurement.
{"formula": "Cu2CdGeTe2Se2", "space_group": "C2", "property": "point defect", "of": {"defect": "V on Cu's site"}, "method": {"name": "r²SCAN+rVV10 supercell at one k-point, searched from several starting structures in PBEsol, corrected for its size, and set against HSE06's band edges", "program": "VASP 6.6.1, with our DFT code for the band edges and the permittivity, and pydefect 0.10.1 for the correction", "known_error": "Twenty-nine levels of Ti to Cu, nearly all in tetrahedral semiconductors, were 0.2 eV from measured ones on average, but both in gaps of over 3.5 eV were 0.8 too high; formation energies were 0.5 eV off for Schottky and Frenkel pairs, nearly all in halides, and a like calculation of neutral oxygen vacancies was 0.8 eV off."}, "notes": ["The remaining notes are on the crystal's structure and ground state.", "The ground state's two gaps alone don't show whether spin–orbit coupling has inverted the bands.", "r²SCAN+rVV10 puts Cu's and Ag's filled d levels too high, so such a compound's gap is typically 0.6 to 1.1 eV too narrow, and can close."], "caution": "Some of these results are doubtful; see the notes after them.", "values": {"host_band_gap_eV": 0.79, "stable_charges": [2, 1, 0], "further_charges_may_be_stable": true, "transition_levels": [{"charges": "+2/+1", "above_valence_band_eV": 0.21, "below_conduction_band_eV": 0.58}, {"charges": "+1/0", "above_valence_band_eV": null, "below_conduction_band_eV": null}], "formation_energy_with_fermi_level_at_valence_band_top_eV": {"+2": 1.21, "+1": 1.42, "0": null}, "formation_energy_with_fermi_level_in_mid_gap_eV": 1.81, "growth_for_these_energies": {"favours_the_defect": "most", "chemical_potentials_from_elements_at_0_K_eV": {"V": -2.04, "Cu": -0.19}, "in_equilibrium_with": ["the phases into which the crystal would decompose, in its place", "solid GeTe from Alexandria", "solid Cu₅Ge₂Se₇ (structure by analogy)", "solid Cu₃GeTe₄ (structure by analogy)", "solid Cu₃VSe₄ from the Materials Project"]}, "unpaired_electrons": {"+2": 2, "+1": 3}, "capture_of_a_carrier": {"charge_before": 2, "captures": "electron", "zero_phonon_line_eV": 0.58, "relaxation_energy_eV": 0.18, "mean_phonon_energy_meV": 15, "huang_rhys_factor": 12.0, "classical_barrier_to_nonradiative_capture_eV": 0.22, "emission_peak_if_radiative_eV": 0.4, "emission_width_at_300_K_eV": 0.23}}, "structure": {"cell": {"a": 12.835, "b": 5.953, "c": 5.943, "beta": 116.65}, "sites": [["Cu", "4c", 0.2498, 0, 0.2764], ["Cd", "2a", 0, 0.4912, 0], ["Ge", "2b", 0, 0.0285, 0.5], ["Te", "4c", 0.1401, 0.7749, 0.8708], ["Se", "4c", 0.1336, 0.2421, 0.3976]], "relaxed_in": "r²SCAN+rVV10", "starting_structure": "a calculated one from the Open Quantum Materials Database"}, "ground_state": {"method": "r²SCAN+rVV10", "program": "our DFT code", "energy_above_hull_meV_per_atom": 21, "magnetic_order": "none"}, "notes_on_the_results": {"notes": ["Charges from +4 to −4 were calculated, in a supercell of 48 atoms whose images lie 11.0 Å apart. There, at one mean-value k-point, away from Γ, VASP relaxed 50 defect structures with PBEsol, and then, with r²SCAN+rVV10, the best at each charge that the defect held. A relaxation stops, often at its first step in the second functional, once it is predicted to gain under 4 meV more in the first or 8 meV in the second, and that gain is counted. One that runs out of steps may have up to 50 meV left. The size correction (after Kumagai and Oba) uses a static permittivity of 12.5 to 13.6 by axis, from our DFT code's perturbation theory with r²SCAN. That functional gives this crystal a direct gap of only 0.20 eV, so the permittivity is a rough one, from a coarse k-mesh that avoids the points of high symmetry.", "Aligned by the mean electrostatic potential, HSE06's valence-band top lies 0.45 eV below r²SCAN+rVV10's, and its conduction-band bottom 0.15 eV above r²SCAN+rVV10's, whose gap is 0.19 eV with the supercell's settings. These values leave out spin–orbit coupling, which narrows the ground state's gap by 0.07 eV. Unless it is said below, a deep level stays put while those edges move, so its depth changes by that edge's shift.", "The level (+1/0) isn't given: a further electron may well be held like the one before it, but this method can't show how deeply. It isn't known whether the defect can turn negative.", "At a charge of +2, with two unpaired electrons and 82% of the atoms' spin on one V, it has 2 Se at 2.46 Å and 2 Te at 2.67 Å, where Cu had 2 Se at 2.40 Å and 2 Te at 2.56 Å. At a charge of +1, with three unpaired electrons and 89% of the atoms' spin on one V, it has 2 Se at 2.49 Å and 2 Te at 2.74 Å, where Cu had 2 Se at 2.40 Å and 2 Te at 2.56 Å, and lies 0.3 Å off the site.", "These energies put the crystal 21 meV per atom above its competing phases of other formulas, which is within the functional's error, so it is taken as level with them, which narrows the chemical potentials' range or fixes them.", "At a charge of +2 the defect can capture an electron from the conduction-band bottom, which frees 0.58 eV. The atoms then move, by 4.7 amu^½ Å in mass-weighted distance, and give 0.18 eV to phonons, so the emission peaks at 0.40 eV. By the forces that set off that motion, the phonons' mean energy is 15 meV, and so the Huang–Rhys factor is 12. That makes the band 0.12 eV wide at half its height in the cold, and 0.23 eV at 300 K. The two states' parabolas cross 0.22 eV up, which is the classical barrier to capture without light. Any error in HSE06's gap passes into these energies. Stiff modes rule the phonons' mean energy, so the Huang–Rhys factor is a lower bound. This isn't the light of a transition within V's own d or f shells, which wasn't calculated. In our tests in GaN, this method's emission peaks were 0.15 to 0.9 eV too low.", "Where V has a partly filled d or f shell, its levels are less sure, since r²SCAN misplaces such a shell. That near the valence-band top, and at so high a charge, (+2/+1) may not lie in the gap at all, given the error of the correction for the cell's size.", "These further numbers aren't settled. By r²SCAN+rVV10's own states, at +4, +3, +2, +1, 0, −1, −2, −3 and −4, (+1/0) lies 0.29 eV inside the conduction band.", "These numbers aren't settled, and are only for information. With the Fermi level at the valence-band top, the formation energy came out at 2.20 eV or less at a charge of 0. A bound isn't a run's energy, but that of the next charge with a weakly bound carrier added.", "With the Fermi level at the valence-band top, the formation energy is 3.44 eV at a charge of +4, 3.46 eV at −1, 4.87 eV at −2, 5.97 eV at −3 and 7.78 eV at −4. By these runs those charges are never stable, and in a larger cell the defect may not keep them.", "The level (+2/+1) lies inside r²SCAN's own valence band, and would leave the gap if it moved with that edge to HSE06's. Only the nearest neighbours are listed, so longer bonds may be left out."]}, "run_times": {"this_property": ["Our DFT code, r²SCAN single point, 2 runs (8 atoms): 12 s (48 k-points) and 20 s (200 k-points) on 4 vCPUs (AMD EPYC).", "Our DFT code, r²SCAN single point with band energies (8 atoms, 135 k-points, bands at 179 k-points): 12 s on 16 vCPUs (Intel Xeon).", "Our DFT code, r²SCAN single point with band energies (8 atoms, 135 k-points, bands at 5 k-points): 14 s on 4 vCPUs (AMD EPYC).", "Our DFT code, HSE06 single point with band energies, 2 runs (8 atoms, 75 k-points): 2.1 min (bands at 1 k-point) and 2.5 min (bands at 5 k-points) on 16 vCPUs (AMD EPYC).", "Our DFT code, HSE06 single point (8 atoms, 75 k-points): 99 s on 16 vCPUs (AMD EPYC).", "Our DFT code, r²SCAN single point with band energies (8 atoms, 5×5×5 k-mesh, bands at 4 k-points): 20 s on 4 vCPUs (AMD EPYC).", "Our DFT code, r²SCAN DFPT permittivity and Born charges with their ground state (8 atoms, 42 k-points): 3.2 min on 16 vCPUs (AMD EPYC).", "Our DFT code, r²SCAN DFPT Γ-point phonons with their ground state (8 atoms, 42 k-points): 15 min on 16 vCPUs (AMD EPYC).", "pydefect, finite-size charge corrections, 59 runs: 2 to 3 s each on 4 vCPUs (AMD EPYC), summing to 2.7 min.", "Its runs, timed or not, include those on the perfect crystal, and any on an element, but not those behind its hull of competing phases."]}}